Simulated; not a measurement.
{"formula": "BaBAsO5", "space_group": "P3_121", "property": "dielectric response", "method": {"name": "r²SCAN perturbation theory, at 0 K", "program": "dft", "known_error": "In our tests against measurements, in r²SCAN, electronic permittivities of main-group and closed-shell compounds were typically 4% too high (65 crystals), and static ones under 20 were 4% off (85, mostly measured at room temperature)."}, "notes": ["The indices and the reflectance, at normal incidence, hold well below the gap and above the vibrations, and the polarisability is by Clausius and Mossotti's relation. A single permittivity is a mean over directions, and the single index and the reflectance follow from the mean electronic permittivity. The principal indices are listed lowest first, and the birefringence is their spread.", "Tensors have x along a and y in the plane of a and b, and a Born tensor is that of the atom at its site's listed position, with a row for each direction of the field. An element's sites are numbered in the structure's order.", "The listed frequencies are harmonic, at Γ and transverse, with each degenerate set given once. Stability away from Γ wasn't calculated.", "The static permittivity is for a cell that keeps its shape, so it leaves out any part from a piezoelectric strain.", "The remaining notes are on the crystal's structure and ground state.", "The gap in r²SCAN is typically 20 to 30% too narrow, by our tests."], "structure": {"cell": {"a": 7.32, "c": 7.122}, "sites": [["Ba", "3a", 0.3905, 0, "1/3"], ["B", "3a", 0.9037, 0, "1/3"], ["As", "3b", 0.3951, 0, "5/6"], ["O", "3b", 0.9715, 0, "5/6"], ["O", "6c", 0.1438, 0.3225, 0.023], ["O", "6c", 0.1508, 0.5845, 0.3151]], "relaxed_in": "r²SCAN", "starting_structure": "a measured one from the Crystallography Open Database"}, "values": {"static_permittivity": 8.59, "electronic_permittivity": 2.94, "ionic_permittivity": 5.65, "refractive_index": 1.72, "principal_refractive_indices": [1.705, 1.705, 1.736], "birefringence": 0.031, "reflectance_below_the_gap": 0.069, "electronic_polarisability_Å3_per_formula_unit": 10.3, "static_permittivity_tensor": [[8.72, 0, 0], [0, 8.72, 0], [0, 0, 8.35]], "electronic_permittivity_tensor": [[2.91, 0, 0], [0, 2.91, 0], [0, 0, 3.01]], "born_charges_e": [{"site": "Ba", "mean": 2.76, "tensor": [[2.52, 0, 0], [0, 2.95, 0.1], [0, 0.35, 2.82]]}, {"site": "B", "mean": 2.62, "tensor": [[2.32, 0, 0], [0, 2.75, -0.27], [0, -0.44, 2.79]]}, {"site": "As", "mean": 3.41, "tensor": [[3.63, 0, 0], [0, 3.0, -0.11], [0, 0.01, 3.62]]}, {"site": "O1", "mean": -1.84, "tensor": [[-1.38, 0, 0], [0, -1.61, -0.61], [0, -0.64, -2.54]]}, {"site": "O2", "mean": -1.81, "tensor": [[-1.82, 0.69, 0.44], [0.5, -2.02, -0.22], [0.48, -0.37, -1.6]]}, {"site": "O3", "mean": -1.67, "tensor": [[-1.12, -0.16, -0.14], [-0.24, -2.13, -0.39], [-0.1, -0.31, -1.74]]}], "infrared_active_frequencies_cm-1": [55, 75, 83, 88, 94, 98, 114, 142, 148, 163, 192, 207, 250, 283, 301, 322, 356, 365, 401, 420, 468, 503, 540, 601, 703, 725, 755, 779, 812, 841, 915, 916, 917, 940, 965, 1119], "permittivity_that_each_adds": [0.06, 0.12, 0.73, 0.05, 0.0, 0.09, 1.61, 0.62, 0.24, 0.14, 0.0, 0.01, 0.01, 0.12, 0.21, 0.0, 0.33, 0.21, 0.0, 0.01, 0.01, 0.01, 0.03, 0.05, 0.01, 0.12, 0.24, 0.0, 0.16, 0.1, 0.03, 0.06, 0.0, 0.16, 0.09, 0.0], "other_optical_frequencies_cm-1": [74, 183, 243, 301, 315, 370, 625, 863, 888, 987], "highest_polar_longitudinal_frequency_cm-1": 1120}, "ground_state": {"method": "r²SCAN", "program": "dft", "energy_above_hull_meV_per_atom": 0, "magnetic_order": "none"}, "notes_on_the_results": {"notes": ["Of the 5.65 that the ions add to the mean permittivity, 1.61 comes from the vibration at 114 cm⁻¹ (kinetic energy 46% Ba, 41% O and 10% As), 0.73 from that at 83 cm⁻¹ (86% Ba) and 0.62 from that at 142 cm⁻¹ (45% Ba, 30% O and 23% As). The lowest vibration that adds 0.1 or more is at 75 cm⁻¹ (60% O, 24% Ba and 14% As), and adds 0.12. The polar vibrations' mean frequency, weighted by what each adds and taken over inverse squares, is 131 cm⁻¹. That leaves out those under 75 cm⁻¹, which together add only 0.06.", "The lowest optical vibration's kinetic energy is 64% O and 35% As, and the highest one's 52% B and 47% O.", "The remaining notes are on the crystal's structure and ground state.", "The crystal's relaxation began in space group P3_1 with 24 atoms in the primitive cell, and ended within 0.03 Å of the higher symmetry of space group P3_121."]}, "run_times": {"this_property": ["r²SCAN DFPT Γ-point phonons, permittivity and Born charges with their ground state (24 atoms, 4×4×4 k-mesh): 26 min on 16 vCPUs (Intel Xeon)."]}}